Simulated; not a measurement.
{"formula": "Cu2NiSi", "space_group": "P4/mmm", "property": "relaxed structure and formation energy", "method": {"name": "r²SCAN", "program": "dft", "known_error": "On alloys and other crystals with few anions or none in our tests, it missed measured formation enthalpies by 0.05 eV per atom and volumes by 1.5% on average. Its competing phases and elements may have used any of our builds. Put on one zero, their energies agreed within 0.13 meV per atom in nine of ten, but about one magnetic run in fifty ended in another state."}, "notes": ["A learned potential took the relaxation's first steps, and DFT finished it. No distortion of lower symmetry was looked for, except any that an order of spins or orbitals brings, so the crystal may be unstable against one.", "The hull is built from a list of measured and predicted phases of these elements, in the same method. Most of those were relaxed by a learned potential and then loosely by DFT, which in a few left the potential's cell as it was.", "In our tests the cohesive energies of 22 transition metals missed by 0.4 eV per atom on average, and a compound carries its elements' errors in proportion.", "The states at the Fermi level are averaged over about 0.1 eV.", "The formation energy is relative to fcc Cu, ferromagnetic fcc Ni and diamond Si.", "Our list of phases has no other structure of this formula, so none was compared."], "structure": {"cell": {"a": 3.478, "c": 3.689}, "sites": [["Cu", "2e", 0, 0.5, 0.5], ["Ni", "1a", 0, 0, 0], ["Si", "1c", 0.5, 0.5, 0]], "relaxed_in": "r²SCAN", "before_relaxation": {"source": "a calculated one from the Alexandria database", "space_group": "P4/mmm", "cell": {"a": 3.509, "c": 3.752}, "sites": [["Cu", "2e", 0, 0.5, 0.5], ["Ni", "1a", 0, 0, 0], ["Si", "1c", 0.5, 0.5, 0]]}}, "values": {"formation_energy_eV_per_atom": -0.171, "energy_above_hull_meV_per_atom": 78, "cohesive_energy_eV_per_atom": 4.45, "band_gap_eV": 0.0, "states_at_fermi_level_per_eV_per_atom": 0.43, "unenhanced_sommerfeld_coefficient_mJ_per_K2_per_mol_of_atoms": 1.01, "density_g_per_cm3": 7.96, "volume_Å3_per_atom": 11.15, "magnetic_order": "none", "dimensions_of_bonding": 3, "is_polar": false, "nearest_neighbours_Å": {"Cu–Cu": 2.46, "Ni–Si": 2.46}, "neighbours": {"Cu": "4 Cu at 2.46 Å, 4 Ni at 2.53 Å and 4 Si at 2.53 Å [cuboctahedron]", "Ni": "4 Si at 2.46 Å and 8 Cu at 2.53 Å [cuboctahedron]", "Si": "4 Ni at 2.46 Å and 8 Cu at 2.53 Å [cuboctahedron]"}, "shortest_distances_of_other_pairs_Å": {"Ni–Ni": 3.48, "Si–Si": 3.48}, "lowest_mixture_of_other_formulas": [{"formula": "Cu4Si", "space_group": "P2_13", "share_of_atoms": 0.625, "formation_energy_eV_per_atom": -0.081, "structure_is_from": "our own calculations"}, {"formula": "Ni2Si", "space_group": "Pnma", "share_of_atoms": 0.375, "formation_energy_eV_per_atom": -0.529, "structure_is_from": "the Materials Project"}], "energy_above_that_mixture_meV_per_atom": 78}, "notes_on_the_results": {"notes": ["No lower state came from starting with parallel or opposed spins."]}, "run_times": {"relaxation_and_ground_state": ["The learned potential PET-OMat, first guess at the structure, which DFT may not use (4 atoms): 8 s on 4 vCPUs (AMD EPYC).", "r²SCAN single point, 12 runs: from 5 s (4 atoms, 768 k-points, light settings) to 33 s (8 atoms, 360 k-points, spin-polarised, light settings) on 4 vCPUs (Intel Xeon), summing to 2.5 min.", "r²SCAN relaxation (4 atoms, 810 k-points, 6 steps): 15 s on 4 vCPUs (Intel Xeon).", "r²SCAN relaxation (4 atoms, 4,608 k-points, 6 steps): 12 s on 16 vCPUs (Intel Xeon).", "r²SCAN single point with band energies (4 atoms, 972 k-points, bands at 418 k-points): 10 s on 4 vCPUs (Intel Xeon).", "Together these used 16 vCPU-minutes."]}}